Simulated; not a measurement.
{"formula": "TiAu9", "space_group": "C2/m", "property": "relaxed structure and formation energy", "method": {"name": "r²SCAN", "program": "our DFT code", "known_error": "On alloys and other crystals with few anions or none in our tests, it missed measured formation enthalpies by 0.05 eV per atom and volumes by 1.5% on average. Its competing phases and elements may have used any of our builds. Put on one zero, their energies agreed within 0.13 meV per atom in nine of ten, but about one magnetic run in fifty ended in another state."}, "notes": ["A learned potential took the relaxation's first steps, and DFT finished it. No distortion of lower symmetry was looked for, except any that an order of spins or orbitals brings, so the crystal may be unstable against one.", "The values with spin–orbit coupling rest on a further run, with no atom moved. All the others leave it out. In our tests on six compounds, our DFT code and VASP differed by 0.01 eV per atom on average in the coupling's effect on the formation energy.", "The hull is built from a list of measured and predicted phases of these elements, in the same method. Most of those were relaxed by a learned potential and then loosely by DFT, which in a few left the potential's cell as it was.", "In our tests the cohesive energies of 22 transition metals missed by 0.4 eV per atom on average, and a compound carries its elements' errors in proportion.", "The states at the Fermi level are averaged over about 0.1 eV.", "A label such as Au1 counts that element's sites, in the structure's order.", "The formation energy is relative to ω-Ti (lower in r²SCAN than its usual form) and fcc Au.", "Our list of phases has no other structure of this formula, so none was compared."], "values": {"formation_energy_eV_per_atom": -0.133, "energy_above_hull_meV_per_atom": 19, "cohesive_energy_eV_per_atom": 3.68, "band_gap_eV": 0.0, "states_at_fermi_level_per_eV_per_atom": 0.42, "unenhanced_sommerfeld_coefficient_mJ_per_K2_per_mol_of_atoms": 0.99, "density_g_per_cm3": 17.47, "volume_Å3_per_atom": 17.3, "magnetic_order": "none", "list_of_orders": [{"order": "spins opposed in all of the Ti–Ti pairs at 4.06 Å (0.4 μB on Ti)", "energy_meV_per_magnetic_atom": -1.1}, {"order": "no moments", "energy_meV_per_magnetic_atom": 0}], "formation_energy_with_spin_orbit_eV_per_atom": -0.145, "band_gap_with_spin_orbit_eV": 0.0, "states_at_fermi_level_with_spin_orbit_per_eV_per_atom": 0.43, "dimensions_of_bonding": 3, "is_polar": false, "nearest_neighbours_Å": {"Au–Au": 2.83, "Ti–Au": 2.86}, "neighbours": {"Ti": "12 Au (6 at 2.86, 4 at 2.87 and 2 at 2.88 Å) [cuboctahedron]", "Au1": "12 Au at 2.87 to 2.97 Å [cuboctahedron]", "Au2": "11 Au at 2.83 to 2.98 Å and 1 Ti at 2.86 Å [cuboctahedron]", "Au3": "12 Au at 2.87 to 2.99 Å [cuboctahedron]", "Au4": "9 Au at 2.84 to 2.96 Å and 3 Ti (2 at 2.87 and 1 at 2.88 Å) [cuboctahedron]", "Au5": "10 Au at 2.83 to 2.99 Å and 2 Ti at 2.86 Å [cuboctahedron]"}, "lowest_mixture_of_other_formulas": [{"formula": "TiAu4", "space_group": "I4/m", "share_of_atoms": 0.5, "formation_energy_eV_per_atom": -0.305, "structure_is_from": "the Materials Project"}, {"formula": "Au", "share_of_atoms": 0.5}], "energy_above_that_mixture_meV_per_atom": 19}, "structure": {"cell": {"a": 9.142, "b": 4.068, "c": 9.31, "beta": 91.63}, "sites": [["Ti", "2a", 0, 0, 0], ["Au", "2d", 0, 0.5, 0.5], ["Au", "4i", 0.1022, 0, 0.2935], ["Au", "4i", 0.2, 0, 0.5998], ["Au", "4i", 0.2977, 0, 0.9061], ["Au", "4i", 0.4095, 0, 0.1944]], "relaxed_in": "r²SCAN", "before_relaxation": {"source": "a guess, made by putting other elements into another crystal's structure, and relaxing or resizing it with learned potentials", "space_group": "C2/m", "cell": {"a": 9.197, "b": 4.056, "c": 9.333, "beta": 91.54}, "sites": [["Ti", "2a", 0, 0, 0], ["Au", "2d", 0, 0.5, 0.5], ["Au", "4i", 0.102, 0, 0.2927], ["Au", "4i", 0.2005, 0, 0.6009], ["Au", "4i", 0.2982, 0, 0.9049], ["Au", "4i", 0.4087, 0, 0.191]]}}, "notes_on_the_results": {"notes": ["The relaxed crystal is itself among the listed phases, one built by analogy with a form of HfAu₉.", "This is the lowest state found from eight collinear starts. The list's distances and energies, per Ti, are from rougher runs with fewer k-points, on the structure relaxed from parallel spins. With the two compared states relaxed and with the full k-points, none of them lies lower."]}, "run_times": {"relaxation_and_ground_state": ["The learned potential PET-MAD, first guess at the structure, which DFT may not use (10 atoms): 15 s on 4 vCPUs (AMD EPYC).", "Our DFT code, r²SCAN single point, 3 runs (10 atoms): from 12 s (180 k-points, light settings) to 22 s (48 k-points, spin-polarised) on 4 vCPUs (AMD EPYC), summing to 47 s.", "Our DFT code, r²SCAN single point, 12 runs: from 9 s (10 atoms, 180 k-points, spin-polarised, light settings) to 2.3 min (20 atoms, 288 k-points, spin-polarised) on 16 vCPUs (AMD EPYC), summing to 8.1 min.", "Our DFT code, r²SCAN relaxation, 5 runs: from 21 s (10 atoms, 576 k-points, 5 steps) to 3.7 min (20 atoms, 288 k-points, spin-polarised, 4 steps) on 16 vCPUs (AMD EPYC), summing to 5.4 min.", "Our DFT code, r²SCAN single point with band energies (10 atoms, 288 k-points, bands at 368 k-points): 20 s on 16 vCPUs (AMD EPYC).", "Our DFT code, r²SCAN single point with density of states (10 atoms, 144 k-points, 1,152-point k-mesh for the density of states): 15 s on 16 vCPUs (AMD EPYC).", "Our DFT code, r²SCAN+SOC single point with density of states (10 atoms, 144 k-points, 1,152-point k-mesh for the density of states): 63 s on 16 vCPUs (AMD EPYC).", "Together these used 4.1 vCPU-hours."]}}